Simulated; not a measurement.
{"formula": "MnAsF2", "space_group": "P2_1/m", "property": "relaxed structure and formation energy", "method": {"name": "r²SCAN+U+rVV10 (U = 1.7 eV on Mn)", "program": "dft", "known_error": "On oxides and halides with a U in our tests, it missed measured formation enthalpies by 0.03 eV per atom and volumes by 2% on average; but in 131 F-rich crystals, r²SCAN+rVV10, mostly without a U, made every volume smaller than the measured one, by 6% on average. Its competing phases and elements may have used any of our builds. Put on one zero, their energies agreed within 0.13 meV per atom in nine of ten, but about one magnetic run in fifty ended in another state."}, "notes": ["A learned potential took the relaxation's first steps, and DFT finished it. No distortion of lower symmetry was looked for, except any that an order of spins or orbitals brings, so the crystal may be unstable against one.", "The hull is built from a list of measured and predicted phases of these elements, in the same method. Most of those were relaxed by a learned potential and then loosely by DFT, which in a few left the potential's cell as it was.", "The energies of the metals with a U, and of O₂, F₂ and Cl₂, each have a shift that is fitted to measured formation enthalpies.", "In our tests on fluorides of Cr and Co, the method favoured the metal's higher valence by about 0.2 eV per metal atom, which bears on the energy above the hull.", "A label such as F1 counts that element's sites, in the structure's order.", "The formation energy is relative to Mn's fitted energy, grey As and F₂'s fitted energy.", "Its gap is called direct or indirect in the zone of the magnetic cell, which is twice as large as the crystal's primitive cell and folds its bands.", "In our tests on five chlorides and bromides, the gap in r²SCAN with a U was up to 1.5 eV too narrow. We have tested no fluoride, whose gap may be several eV too narrow.", "r²SCAN+U+rVV10 can choose the wrong magnetic order, or give one to a crystal that really has none."], "caution": "Some of these results are doubtful; see the notes after them.", "values": {"formation_energy_eV_per_atom": -1.998, "energy_above_hull_meV_per_atom": 210, "band_gap_eV": 0.62, "gap_is_direct": false, "least_direct_gap_eV": 0.85, "density_g_per_cm3": 3.86, "volume_Å3_per_atom": 18.05, "magnetic_order": "antiferromagnetic", "kind_of_order_is_decided_in_this_method": false, "net_moment_μB_per_formula_unit": 0.0, "dimensions_of_bonding": 2, "is_polar": false, "nearest_neighbours_Å": {"Mn–F": 2.11, "As–As": 2.34}, "neighbours": {"Mn": "6 F at 2.11 to 2.16 Å", "As": "2 As at 2.34 Å (93° apart)", "F1": "3 Mn (1 at 2.13 and 2 at 2.14 Å)", "F2": "3 Mn (1 at 2.11 and 2 at 2.16 Å)"}, "shortest_distances_of_other_pairs_Å": {"Mn–Mn": 3.31}, "lowest_mixture_of_other_formulas": [{"formula": "MnF2", "space_group": "Pbcn", "share_of_atoms": 0.75, "formation_energy_eV_per_atom": -2.944, "structure_is_from": "the Materials Project"}, {"formula": "As", "share_of_atoms": 0.25}], "energy_above_that_mixture_meV_per_atom": 210}, "structure": {"cell": {"a": 5.694, "b": 3.381, "c": 7.672, "beta": 102.19}, "sites": [["Mn", "2e", 0.2453, 0.25, 0.4767], ["As", "2e", 0.1395, 0.25, 0.9934], ["F", "2e", 0.6039, 0.25, 0.6314], ["F", "2e", 0.868, 0.25, 0.3864]], "relaxed_in": "r²SCAN+U+rVV10 (U = 1.7 eV on Mn)", "before_relaxation": {"source": "a calculated one from the Alexandria database", "space_group": "R-3m", "cell": {"a": 3.123, "c": 28.185}, "sites": [["Mn", "3a", 0, 0, 0], ["As", "3b", 0, 0, 0.5], ["F", "6c", 0, 0, 0.3723]]}}, "notes_on_the_results": {"notes": ["The crystal's relaxation began in space group R-3m with 4 atoms in the primitive cell, and didn't keep that symmetry.", "Through its 6 F, Mn shares edges with 6 Mn. That count leaves out As.", "The strongest bonds, judged by their lengths, form layers and chains, and the shortest contact between those is As–F at 3.36 Å.", "The MnF₂ in the mixture lies 3 meV per atom below its usual form, which is in space group P4_2/mnm (COD 9007535).", "Another structure of this formula, one from Alexandria in space group R-3m, lies 290 meV per atom above the crystal.", "The magnetic order is undecided, since the orders that were compared may have ended in different structures or states.", "Against the structure on which the magnetic orders were first compared, the lowest one's relaxation strains the crystal by up to 17.1% and shifts atoms by up to 0.59 Å.", "Occupations of the d shells' natural orbitals, out of 1 for each spin, with U = 1.7 eV on Mn: Mn, majority 1.00 × 4, 0.99 and minority 0.07 × 2, 0.03, 0.02 × 2."]}, "run_times": {"relaxation_and_ground_state": ["The learned potential PET-OMat, first guess at the structure, which DFT may not use (4 atoms): 12 s on 4 vCPUs (AMD EPYC).", "r²SCAN+U+rVV10 single point, 8 runs (spin-polarised): from 6 s (4 atoms, 128 k-points) to 18 s (4 atoms, 160 k-points) on 4 vCPUs (AMD EPYC), summing to 93 s.", "r²SCAN+U+rVV10 single point, 39 runs (spin-polarised, light settings): from 6 s (8 atoms, 256 k-points) to 31 s (16 atoms, 108 k-points) on 16 vCPUs, summing to 8.9 min.", "r²SCAN+U+rVV10 search for the lowest filling of the orbitals, 2 runs (4 atoms, spin-polarised, light settings): 8 s (49 k-points) and 13 s (50 k-points) on 4 vCPUs (AMD EPYC).", "r²SCAN+U+rVV10 relaxation, 24 runs (spin-polarised): from 7 s (4 atoms, 675 k-points, 2 steps) to 5.3 min (16 atoms, 864 k-points, 19 steps) on 16 vCPUs, summing to 49 min.", "r²SCAN+U+rVV10 single point, 22 runs (spin-polarised): from 7 s (16 atoms, 48 k-points, light settings) to 2.4 min (32 atoms, 72 k-points) on 16 vCPUs (Intel Xeon), summing to 19 min.", "r²SCAN+U+rVV10 single point (16 atoms, 140 k-points, spin-polarised): 1.8 min on 4 vCPUs (Intel Xeon).", "r²SCAN+U+rVV10 relaxation, 4 runs (spin-polarised): from 88 s (32 atoms, 72 k-points, 2 steps) to 5.2 min (32 atoms, 40 k-points, 9 steps) on 16 vCPUs (Intel Xeon), summing to 10 min.", "r²SCAN+U+rVV10 single point with band energies (16 atoms, 140 k-points, bands at 229 k-points, spin-polarised): 2.5 min on 16 vCPUs (Intel Xeon).", "r²SCAN+U+rVV10 single point with band energies (16 atoms, 140 k-points, bands at 31 k-points, spin-polarised): 1.9 min on 4 vCPUs (Intel Xeon).", "Together these used 24 vCPU-hours."]}}